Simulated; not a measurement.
{"formula": "FeCuAl", "space_group": "P4/nmm", "property": "magnetic ground state among collinear orders", "method": {"name": "r²SCAN", "program": "dft", "known_error": "On metals of V to Ni other than oxides and halides in our tests, it told rightly whether a magnet has a net moment or is an antiferromagnet in 82 of 96, made strong magnets' net moments 14% too large on average, and gave moments to 13 of 22 that have no magnetic order. Its competing phases and elements may have used any of our builds. Put on one zero, their energies agreed within 0.13 meV per atom in nine of ten, but about one magnetic run in fifty ended in another state."}, "notes": ["The moments are spins alone, and a site's is that within a sphere whose radius is about 0.4 of its atom's shortest bond.", "Moments that are too large can reverse the polarisation's sign, as they do in iron.", "r²SCAN puts the magnetic metals Cr, Fe and Co too low in energy beside many of their compounds, so one that has been made can seem unstable, most of all where that element is among its competing phases.", "In our tests r²SCAN made most magnetic metals' net moments too large, a few by over half. A weak moment can be several times too large, and even a large one may not be real."], "caution": "Some of these results are doubtful; see the notes after them.", "structure": {"origin_choice": 2, "cell": {"a": 2.967, "c": 8.397}, "sites": [["Fe", "2c", 0.25, 0.25, 0.0729], ["Cu", "2c", 0.25, 0.25, 0.4168], ["Al", "2c", 0.25, 0.25, 0.7525]], "relaxed_in": "r²SCAN", "starting_structure": "a calculated one from the Alexandria database"}, "values": {"magnetic_order": "ferromagnetic", "kind_of_order_is_decided_in_this_method": true, "net_moment_μB_per_formula_unit": 2.3, "magnetisation_T": 0.73, "site_moments_μB": {"Fe": 2.48, "Al": -0.06}, "spin_polarisation_at_fermi_level_percent": -33, "list_of_orders": [{"order": "parallel spins", "energy_meV_per_magnetic_atom": 0}, {"order": "spins opposed in none of the Fe–Fe pairs at 2.43 Å, none at 2.97 Å and all at 7.47 Å", "energy_meV_per_magnetic_atom": 6.9}, {"order": "spins opposed in 1/4 of the Fe–Fe pairs at 2.43 Å, half at 2.97 Å and 1/4 at 7.47 Å", "energy_meV_per_magnetic_atom": 107}, {"order": "spins opposed in 1/4 of the Fe–Fe pairs at 2.43 Å, half at 2.97 Å and 3/4 at 7.47 Å", "energy_meV_per_magnetic_atom": 126}, {"order": "spins opposed in all of the Fe–Fe pairs at 2.43 Å, none at 2.97 Å and all at 7.47 Å (1.9 μB on Fe)", "energy_meV_per_magnetic_atom": 522}]}, "ground_state": {"method": "r²SCAN", "program": "dft", "energy_above_hull_meV_per_atom": 26}, "notes_on_the_results": {"notes": ["By their coarse meshes of k-points, the list's energies can be several meV off.", "The polarisation is averaged over about 0.1 eV, and is negative since it favours the minority spin.", "This is the lowest state found from ten collinear starts. The list's distances and energies, per Fe, are from rougher runs with fewer k-points, on the structure relaxed from parallel spins. With the two compared states relaxed and with the full k-points, the best other state lies 9.0 meV per Fe higher. The list leaves out further states, from +236 up."]}}